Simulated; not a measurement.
{"formula": "SrCa6Rh", "space_group": "C2/c", "property": "plasma frequency and Fermi velocity", "method": {"name": "r²SCAN", "program": "The DFT code and BoltzTraP2 26.3.1", "known_error": "In our tests on 28 metals, its plasma frequencies missed the measured ones by 13% in the median and were mostly too high, most of all in the magnets Fe and FeSn, at 1.7 and 2.6 times the measured."}, "notes": ["BoltzTraP2 interpolated the bands from 5270 irreducible k-points. The sums over the Fermi surface are at 300 K, without spin–orbit coupling. The plasma frequency is Drude's, unscreened. All electrons are taken to have one mean free path λ, which isn't calculated. Correlations that make electrons heavier are left out."], "structure": {"cell": {"a": 13.873, "b": 6.948, "c": 13.648, "beta": 101.81}, "sites": [["Sr", "4e", 0, 0.0843, 0.25], ["Ca", "8f", 0.0775, 0.4088, 0.8973], ["Ca", "8f", 0.1502, 0.0769, 0.5369], ["Ca", "8f", 0.2136, 0.418, 0.1734], ["Rh", "4c", 0.25, 0.25, 0]], "relaxed_in": "r²SCAN", "starting_structure": "a calculated one from the Alexandria database"}, "values": {"plasma_frequency_eV": 2.54, "rms_fermi_velocity_1e5_m_per_s": 3.79, "resistivity_times_mean_free_path_1e-16_ohm_m2": 30.4, "lowest_plasma_frequency_eV": 2.22, "highest_plasma_frequency_eV": 2.99, "resistivity_times_mean_free_path_along_best_axis_1e-16_ohm_m2": 22.8, "resistivity_times_mean_free_path_along_worst_axis_1e-16_ohm_m2": 38.3}, "ground_state": {"method": "r²SCAN", "program": "dft", "energy_above_hull_meV_per_atom": 14, "magnetic_order": "none"}, "notes_on_the_results": {"notes": ["The plasma frequency is 2.99 eV at 17° from a, 2.35 at 17° from the normal to the ab plane and 2.22 along b, with a root mean square of 2.54. On their own k-mesh, these sums have 0.69 states per eV and atom at the Fermi level.", "The resistivity times λ is 22.8 × 10⁻¹⁶ Ω m² at 16° from a, 34.8 at 16° from the normal to the ab plane and 38.3 along b, with a harmonic mean of 30.4."]}, "run_times": {"this_property": ["r²SCAN single point with band energies, 15 runs (16 atoms, 72 k-points): from 15 s (bands at 43 k-points) to 2.3 min (bands at 921 k-points) on 16 vCPUs, summing to 19 min.", "BoltzTraP2, band interpolation and Boltzmann transport, 5 runs (16 atoms, 12 bands): from 3 s (43 irreducible k-points) to 17 s (1,842 irreducible k-points) on 4 vCPUs (Intel Xeon), summing to 30 s.", "BoltzTraP2, band interpolation and Boltzmann transport (16 atoms, 12 bands, 5,270 irreducible k-points): 76 s on 32 vCPUs (AMD EPYC).", "Together these used 5.7 vCPU-hours."]}}